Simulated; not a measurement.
{"formula": "LaNi2Ge2", "space_group": "I4/mmm", "property": "Raman spectrum", "method": {"name": "harmonic modes at Γ, from force constants by perturbation theory in r²SCAN", "program": "The DFT code, with our own scripts for the modes and their symmetries", "known_error": "In our tests on 8 metals, half of 23 measured Raman lines were met within 2.1%, but three were 13 to 15% off."}, "notes": ["Only a few kinds of bond are examined in naming a mode's motion, so it may also stretch others.", "The lines' areas aren't calculated.", "The k-points can move a metal's low modes far: in our tests a denser mesh raised one by half in one metal, and made a large imaginary one real in another.", "Wavevectors q are in the reciprocal axes of the conventional cell."], "caution": "Some of these results are doubtful; see the notes after them.", "values": {"lines_allowed_by_symmetry": 4, "strongest_line_cm-1": null, "strongest_line_percent_of_area": null, "strongest_line_efficiency_1e-9_per_cm_per_sr": null, "total_efficiency_1e-9_per_cm_per_sr": null, "lines": [{"frequency_cm-1": 34, "symmetry": "Eg", "kinetic_energy_and_motion": "Ni 66%, Ge 34%"}, {"frequency_cm-1": 162, "symmetry": "B1g", "kinetic_energy_and_motion": "Ni 100%"}, {"frequency_cm-1": 187, "symmetry": "A1g", "kinetic_energy_and_motion": "Ge 100%"}, {"frequency_cm-1": 235, "symmetry": "Eg", "kinetic_energy_and_motion": "Ge 66%, Ni 34%; stretches Ni–Ge"}], "optical_modes_by_where_symmetry_allows_them": {"Raman": "A1g + B1g + 2Eg", "infrared": "2A2u + 2Eu"}}, "structure": {"cell": {"a": 4.18, "c": 9.919}, "sites": [["La", "2a", 0, 0, 0], ["Ni", "4d", 0, 0.5, 0.25], ["Ge", "4e", 0, 0, 0.3637]], "relaxed_in": "r²SCAN", "starting_structure": "a calculated one from the Materials Project"}, "ground_state": {"method": "r²SCAN", "program": "dft", "energy_above_hull_meV_per_atom": 0, "magnetic_order": "none"}, "notes_on_the_results": {"notes": ["In r²SCAN the crystal has no gap, so any laser would be in resonance.", "Its harmonic spectrum, by frozen waves, leaves it unsettled whether any mode is imaginary. The lowest came out at 5i cm⁻¹ at q = (0, 0, 1/4)."]}, "run_times": {"this_property": ["r²SCAN DFPT Γ-point phonons with their ground state (5 atoms, 1,125 k-points): 2.7 min on 16 vCPUs (AMD EPYC)."]}}